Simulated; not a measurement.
{"formula": "C6H5NO5S", "space_group": "P-1", "property": "band gap under pressure", "method": {"name": "r²SCAN+rVV10, from cells of slightly less and more volume with the shape and atoms relaxed, at 0 K", "program": "dft", "known_error": "In our tests of r²SCAN on nine mostly stiff crystals without moments, the gap's dE/d ln V was on average 1.0 eV from the measured one and its dE/dP 7 meV per GPa, though a soft crystal's error per GPa can be many times that."}, "notes": ["Its molecules, chains or layers are only weakly bound to one another, so the modulus, and any slope per GPa, is rough.", "The remaining notes are on the crystal's structure and ground state.", "In a crystal of molecules, the gap in r²SCAN+rVV10 was typically 35 to 45% narrower than by G₀W₀ in our tests."], "caution": "Some of these results are doubtful; see the notes after them.", "structure": {"cell": {"a": 6.721, "b": 7.773, "c": 8.622, "alpha": 61.34, "beta": 84.53, "gamma": 65.39}, "sites": [["C", "2i", 0.0962, 0.1975, 0.2693], ["C", "2i", 0.0911, 0.471, 0.3218], ["C", "2i", 0.1278, 0.4017, 0.7498], ["C", "2i", 0.1241, 0.6803, 0.8044], ["C", "2i", 0.2359, 0.4801, 0.8103], ["C", "2i", 0.2507, 0.7532, 0.875], ["H", "2i", 0.1892, 0.5174, 0.3732], ["H", "2i", 0.2126, 0.2448, 0.7572], ["H", "2i", 0.2242, 0.879, 0.0282], ["H", "2i", 0.3543, 0.1849, 0.3875], ["H", "2i", 0.4077, 0.3842, 0.8663], ["O", "2i", 0.1201, 0.8184, 0.3775], ["O", "2i", 0.1415, 0.8299, 0.9793], ["O", "2i", 0.3373, 0.9437, 0.1395], ["O", "2i", 0.4365, 0.7318, 0.8425], ["O", "2i", 0.4476, 0.8516, 0.4389], ["N", "2i", 0.1925, 0.2771, 0.3307], ["S", "2i", 0.2664, 0.9248, 0.3104]], "relaxed_in": "r²SCAN+rVV10", "starting_structure": "a measured one from the Crystallography Open Database"}, "values": {"gap_slope_with_pressure_meV_per_GPa": 38.5, "gap_slope_with_log_volume_eV": -0.73, "least_direct_gap_slope_with_log_volume_eV": -0.75, "hydrostatic_bulk_modulus_GPa": 18.9}, "ground_state": {"method": "r²SCAN+rVV10", "program": "dft", "energy_above_hull_meV_per_atom": 213, "band_gap_eV": 3.58, "magnetic_order": "none"}, "notes_on_the_results": {"notes": ["With 2% less and more volume (steps of 0.02 in ln V), and the shape and atoms relaxed, the pressure changes by +0.41 and −0.35 GPa, which is a bulk modulus of 18.9 GPa. Each 1% of volume changes a by 0.11%, b by 0.24% and c by 0.24%, and the angles too.", "The r²SCAN+rVV10 gap changes by +15 meV when squeezed and by −14 meV when stretched, so dE/d ln V is −0.73 eV and dE/dP is 38.5 meV per GPa.", "The least direct gap changes by +15 meV when squeezed and by −15 meV when stretched, so its dE/d ln V is −0.75 eV and its dE/dP is 39.7 meV per GPa.", "A slope of under 1 eV in the volume is within the method's error, so even its sign is unsure.", "The remaining notes are on the crystal's structure and ground state.", "Its volume ends 5% smaller than in the measured structure from which it began. The calculation leaves out thermal and zero-point expansion."]}, "run_times": {"this_property": ["r²SCAN+rVV10 relaxation in a fixed cell, 11 runs (36 atoms, 120 k-points): from 14 s (1 step) to 82 s (8 steps) on 16 vCPUs, summing to 8.7 min.", "r²SCAN+rVV10 single point with band energies, 3 runs (36 atoms, 36 k-points, bands at 40 k-points): 10 to 16 s each on 16 vCPUs (Intel Xeon), summing to 41 s.", "Together these used 2.5 vCPU-hours."]}}